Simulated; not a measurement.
{"formula": "Cd3BeS4", "space_group": "P-43m", "property": "lattice thermal conductivity", "of": {"temperature_K": 300}, "method": {"name": "the phonons' Boltzmann equation with three-phonon, four-phonon and isotope scattering, and wave-like tunnelling between branches, on forces from r²SCAN", "program": "The DFT code, phono3py 4.13 and FourPhonon 1.3, with our own scripts for the force constants", "known_error": "In our test of r²SCAN near 300 K on 44 crystals that are bonded in three dimensions, it lay typically 13% above single crystals' measured values and 50% above polycrystals', and one in ten was off by a factor of 2."}, "notes": ["Cd and Be are ordered here on sites with like surroundings, over which a real sample may mix them at random. The conductivity is the ordered model's. Scattering by disorder is left out, so the disordered alloy's may be several times lower, above all where it mixes unlike masses.", "The conductivity is a mean over directions, for the perfect lattice as it is at 0 K, whether or not that survives to this temperature.", "The force constants were fitted to the forces in 78 randomly displaced supercells, with Born charges found by perturbation theory with r²SCAN.", "The strongest bonds set the cubic forces' share, which says little of a loosely held atom.", "The carriers' medians are weighted by the heat that each mode carries, and that of the free path needn't be the product of the other two. These medians follow whichever modes still carry the heat, so more scattering can raise them.", "Branches are counted from the lowest at each wavevector.", "The phonons' mesh has 1,331 wavevectors, and a listed mode's share of the heat is that of all its equivalent wavevectors together. The modes nearest Γ also stand for the longer waves that the mesh misses, so their shares, and those of the lowest frequencies, depend on the mesh. The four-phonon rates are sampled at random, so the lifetime and share of a mode that is scattered mostly that way can be far off.", "Tunnelling between branches is in the conductivity, and is left out of the shares of the heat and of the medians.", "Wavevectors q are in the reciprocal axes of the conventional cell.", "The remaining notes are on the crystal's structure and ground state.", "The gap in r²SCAN is typically 20 to 30% too narrow, by our tests."], "structure": {"cell": {"a": 5.616}, "sites": [["Cd", "3c", 0, 0.5, 0.5], ["Be", "1a", 0, 0, 0], ["S", "4e", 0.2216, 0.2216, 0.2216]], "relaxed_in": "r²SCAN", "starting_structure": "a calculated one from the Alexandria database"}, "values": {"conductivity_W_per_m_K": 7.8, "isotopically_pure_conductivity_W_per_m_K": 8.1, "conductivity_in_100_nm_grains_W_per_m_K": 3.5, "frequency_below_which_heat_is_carried_in_100_nm_grains_cm-1": {"50%": 53, "90%": 94}, "percent_of_heat_by_the_lowest_three_branches_in_100_nm_grains": 57, "lattice_thermal_diffusivity_mm2_per_s": 4.7, "isochoric_heat_capacity_MJ_per_m3_K": 1.67, "heat_carriers": {"median_free_path_nm": 110, "median_speed_km_per_s": 2.2, "median_lifetime_ps": 38, "percent_of_heat_capacity_that_carries_half_the_heat": 0.59}, "frequency_below_which_heat_is_carried_cm-1": {"50%": 36, "90%": 84}, "percent_of_heat_by_frequency_cm-1": {"0 to 20": 24, "20 to 30": 18, "30 to 40": 13, "40 to 50": 11, "50 to 60": 10, "60 to 70": 6, "70 to 80": 7, "80 to 90": 6, "90 to 100": 2, "over 100": 4}, "percent_of_heat_by_branch": {"1": 29, "2": 24, "3": 21, "4": 3, "5": 2, "6": 10, "7 to 24": 9}, "modes_that_carry_the_most_heat": [{"branch": 1, "at": "q = (1/11, 0, 0)", "equivalent_wavevectors": 6, "frequency_cm-1": 14, "speed_km_per_s": 2.5, "lifetime_ps": 480, "percent_of_heat": 7.9}, {"branch": 2, "at": "q = (1/11, 0, 0)", "equivalent_wavevectors": 6, "frequency_cm-1": 14, "speed_km_per_s": 2.5, "lifetime_ps": 480, "percent_of_heat": 7.9}, {"branch": 3, "at": "q = (1/11, 0, 0)", "equivalent_wavevectors": 6, "frequency_cm-1": 24, "speed_km_per_s": 4.3, "lifetime_ps": 160, "percent_of_heat": 7.8}, {"branch": 3, "at": "q = (1/11, 1/11, 0)", "equivalent_wavevectors": 12, "frequency_cm-1": 36, "speed_km_per_s": 4.4, "lifetime_ps": 57, "percent_of_heat": 4.8}, {"branch": 1, "at": "q = (1/11, 1/11, 0)", "equivalent_wavevectors": 12, "frequency_cm-1": 14, "speed_km_per_s": 1.8, "lifetime_ps": 350, "percent_of_heat": 4.7}, {"branch": 3, "at": "q = (2/11, 1/11, 0)", "equivalent_wavevectors": 24, "frequency_cm-1": 53, "speed_km_per_s": 3.7, "lifetime_ps": 41, "percent_of_heat": 3.9}, {"branch": 1, "at": "q = (2/11, 1/11, 0)", "equivalent_wavevectors": 24, "frequency_cm-1": 25, "speed_km_per_s": 2.3, "lifetime_ps": 77, "percent_of_heat": 2.8}, {"branch": 2, "at": "q = (1/11, 1/11, 0)", "equivalent_wavevectors": 12, "frequency_cm-1": 22, "speed_km_per_s": 2.7, "lifetime_ps": 68, "percent_of_heat": 2.2}], "heat_capacity_weighted_anharmonic_linewidth_percent_of_frequency": 1.4, "cubic_forces_at_classical_thermal_displacements_percent_of_harmonic": 21, "four_phonon_percent_of_heat_carrying_phonons_scattering": 15, "tunnelling_percent_of_conductivity": 2}, "ground_state": {"method": "r²SCAN", "program": "dft", "energy_above_hull_meV_per_atom": 51, "magnetic_order": "none"}, "notes_on_the_results": {"notes": ["The conductivity would be 22% higher without four-phonon scattering, and 1% lower in the relaxation-time approximation.", "Our own correction for the longest sound waves, which phono3py's mesh samples poorly, gives 15% of the conductivity.", "The grains' walls are taken to scatter every phonon. The conductivity in grains includes 0.12 W/(m K) of tunnelling, which was calculated again with the walls' scattering added to the modes' widths.", "By the fitted force constants, the lowest optical mode at Γ is 57 cm⁻¹, with 86% of its kinetic energy on Cd and 14% on S; and the lowest mode of the waves that double the cell, at R, is 44 cm⁻¹, with 83% of its kinetic energy on Cd and 17% on S. A mode can be low because its atoms are heavy, so these shares needn't show which atom is held most loosely.", "A separate calculation of its harmonic spectrum, by frozen waves, found no imaginary mode at its own wavevectors."]}, "run_times": {"this_property": ["Drawing of randomly displaced supercells: 1 s on 4 vCPUs (AMD EPYC).", "r²SCAN single point, 26 runs: from 7 s (24 atoms, 24 k-points) to 15 s (40 atoms, 16 k-points) on 16 vCPUs, summing to 4.5 min.", "r²SCAN single point, 56 runs: from 10 s (24 atoms, 2×2×2 k-mesh) to 27 s (32 atoms, 12 k-points) on 4 vCPUs (AMD EPYC), summing to 16 min.", "r²SCAN DFPT permittivity and Born charges with their ground state (8 atoms, 5×5×5 k-mesh, further k-points of its own for the field's response): 25 s on 4 vCPUs (AMD EPYC).", "phono3py and FourPhonon, phonon Boltzmann transport with three-phonon scattering and randomly sampled four-phonon processes, after a fit of force constants to given forces (8 atoms, 1,331 three-phonon q-points): 64 s on 16 vCPUs (AMD EPYC).", "Together these used 2.6 vCPU-hours."]}}